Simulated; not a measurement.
{"title": "A matched pair for the selective deposition of Mo: Mo(CO)₆, with pyrrole as the inhibitor, on W(110) and on Si₃N₄", "precursor": "Mo(CO)₆ [hexacarbonylmolybdenum]", "inhibitor": "pyrrole", "co-reactant": "H₂ [hydrogen]", "series": ["Selective deposition: each precursor, after pyrrole, on two surfaces. The first is bare W(110), and the second is amorphous Si₃N₄ with 4.3 NH₂ and 4.3 NH per nm²", "Selective deposition: Mo(CO)₆ [hexacarbonylmolybdenum], after each inhibitor, on two surfaces. The first is bare W(110), and the second is amorphous Si₃N₄ with 4.3 NH₂ and 4.3 NH per nm²"], "method": "Plane-wave PAW DFT, on periodic slabs. Learned potentials quenched any glass and proposed the poses and paths, and r²SCAN+rVV10 refined the lowest, so it gives the structures, bond lengths and charges. The other functionals' energies are single points on those structures, with hybrids only where the slab has a gap. A lower pose or path may exist, and only a few sorts of first reaction were searched. On a layer those were up to three sorts at what is left of the surface, and one attack on the inhibitor.", "known_errors": "Such calculations failed our test of whether they predict a measured selectivity. A kinetic rule, which we fixed beforehand, turned their energies into a call of growth on one surface, on the other, or with no selectivity. It was right for 22 of 50 published cases (44%), where always saying “no selectivity” is right for 25. Of the 25 selective cases it got 6 and had 3 backwards, and it called 9 of the other 25 selective. Where all the functionals agreed it was right for 19 of 38. On 24 further cases it got 11, as does that same guess. This tests the slabs, the energies and that rule together, and says nothing of any one energy's accuracy. The simpler comparisons of rates that are given here weren't tested themselves, and neither they nor the methods' agreement should be read as a forecast of whether or where a film grows. Each surface is one small, ideal patch, which is taken to stay as it is. A rate is that of the most reactive site that was found, however scarce, so a face with few such sites can seem as reactive as one with many. Steps, grain boundaries, dirt, later reactions, the precursor's decomposition in the gas and the growth of nuclei are left out, so a ratio of first steps' rates isn't a film's selectivity. This method's transition states missed our check against measurements: r²SCAN+rVV10 put 18 of 19, mostly of small molecules on silicon and metals, lower against the gas than experiments do, and was off by 0.38 eV on average (76% of their mean size, or 3.7 decades in a rate at 250 °C), and rev-vdW-DF2 by 0.30 eV (59%). A second check judged r²SCAN+rVV10's mean errors by pass marks that we fixed beforehand. Its measurements are mostly of small molecules, and its desorptions mostly of weakly bound ones, near 200 K. The 55 free-energy barriers to desorption from metals were 22% off, mostly too high, which passes, but is no better than guessing one value for all (rev-vdW-DF2 was 30% off, mostly too low, and misses). Without Au and Ag r²SCAN+rVV10's error is 32%, which would miss. The 31 on bare oxides and graphite were 18% off, which passes (rev-vdW-DF2 was 29% off, and misses). The 20 prefactors of desorption were 1.5 decades off, mostly too high, which only just passes, but is no better than guessing one value for all. The 16 free-energy barriers to a first reaction on metals were 26% off, mostly too low, which misses (rev-vdW-DF2 was 26% off, mostly too low, and misses). The 14 free-energy barriers to a layer's decomposition on metals were 51% off, mostly too high, which misses, and is no better than guessing one value for all (rev-vdW-DF2 was 50% off, and misses). The worst was four times too high, in a perfect layer that left its fragments no free site, and 3 more layers gave no value. The 10 chances that a precursor reacts at a collision were 4.2 decades off, too high in 8, which misses, and is no better than guessing one value for all (rev-vdW-DF2 was 4.0 decades off, too high in 8, and misses). About half of those references are our estimates from the dose that saturates a face, whereas the calculation is for its best site. The 12 chances that H₂ or CH₄ reacts at a collision with a metal were 1.6 decades off, too high in 12, which passes (rev-vdW-DF2 was 1.0 decades off, too high in 10, and passes). The 43 full layers' densities were 27% off, which misses. On metals the outcome was right for 42 of 43 molecules that react on heating, and 18 of 27 that leave whole, which misses. Another 5 of its slowest cases hadn't ended. No rate was checked for a precursor of Mo, Ru or Hf, on a native oxide, or for any precursor on a layer. The Si₃N₄ slab isn't in its lowest form. The values here count from the slab as it was prepared, unless they say otherwise.", "definitions": "Energies are electronic ones, in eV, with no zero-point term. A binding energy, a top and a reaction energy count from the surface and the molecule apart, and are negative where they lie lower. A reaction's top is its highest saddle, or what stands in for one, and its products may lie higher still. Its barrier is that top above the whole molecule's bound state, as it's given. No barrier was searched between that state and the gas or a path's start, so the desorption barrier is taken as the binding's size. A reaction's values are those of the site where its path was followed, and its product may lie lower at another. A table of the fastest reaction's rates takes each method's own fastest at each temperature. But on a layer each reaction's way in from the gas was followed too, and gives the top where it's the harder step. A layer's loss counts from the intact layer, with any co-reactant apart. It's that of one of the better-held molecules, so a weaker one may go sooner, and the last ones later. A method that has no value for it is given r²SCAN+rVV10's in the fates. Those and the uptakes are a freshly dosed layer's, before any co-reactant. A star marks what is bound to the surface, and ·H a molecule or ligand that has taken up a hydrogen.", "rates": {"about": "Rates are by transition-state theory, from each named method's energies on r²SCAN+rVV10's structures, with a value for each temperature. The spread is the range of the methods' logarithms. rev-vdW-DF2 and optB88-vdW are close kin, so their agreement shows little. Gases are ideal, with their translation, rigid rotation, symmetry number and spin. Calculated vibrations are r²SCAN+rVV10's harmonic ones, of the whole molecule and of the surface's light atoms that it engages. A small imaginary one counts as real, and any under 50 cm⁻¹ is raised to that. Estimated vibrations come from a rule of ours, which turns a gas's rigid motions into soft vibrations and is fitted to calculated ones, so their prefactors are only typical ones. On 919 calculated states, most of them outside that fit, it misses the free energy's thermal part by 12% on average (about 13-fold in a rate at 280 °C), and by far more with bulky ligands, so it's shifted to match a like calculated state where there is one. For a bulky precursor that is bonded or reacting on an insulator's layer, that shift instead comes from fits of ours to how tightly its structure is held, made on about 4,000 calculated states. With each face left out in turn, they miss those states' thermal part by 5% on average (about threefold in a rate at 250 °C). They're less sure in the most crowded states, and at a top that is no saddle. On a conductor's layer the same fits are used, and are less sure, since they were made on insulators. They're corrected there by half of their mean miss on the clean face, for that precursor or else for others. Every site is taken to cover 0.2 nm², to match the calculated one, to ignore its neighbours and to trap each molecule that strikes it while it's empty. Desorption follows from that by detailed balance. “At once” marks a constant over kT/h, about 10¹³ s⁻¹, where this theory fails and no spread is given. A reaction's rate is how fast an unreacted site is converted for good, if that were its only reaction. A product can fall back until its by-product leaves, or until a further step uses it up, which is assumed to take a second. Only the time that a site spends unreacted is counted, so a rate can exceed that step's. A layer's group that leaves as a molecule counts as lost only once it's in the gas. An H atom that splits off an arriving molecule on a metal is assumed not to return. The rate includes the wait for a molecule, so it can't exceed the collisions, and methods that all reach that limit may still differ on the barrier. Tunnelling, other conformers and a weakly bound molecule's free gliding are left out, so the spread isn't the whole error. These are single steps on an ideal face, and not rates of growth.", "celsius": [150, 250, 350], "pressures_Pa": {"precursor": 10, "inhibitor": 100, "co-reactant": 100}}, "surfaces": {"W(110)": {"is": "bare W(110)", "work_function_eV": {"r²SCAN+rVV10": 4.99}}, "Si₃N₄": {"is": "amorphous Si₃N₄ with 4.3 NH₂ and 4.3 NH per nm²", "note": "This is one patch of 1.2 nm² of one glass, whose sites differ from each other and from other patches'. Its top has tetrahedra that share an edge, which may be unusually reactive.", "slab's_band_edges_from_the_vacuum_eV": {"r²SCAN+rVV10": {"highest_filled": -4.53, "lowest_empty": -0.76}, "HSE06-D3(BJ)": {"highest_filled": -5.15, "lowest_empty": -0.75}}}}, "precursor_on_the_clean_surfaces": {"W(110)": {"cell": "1.13 nm², 64 atoms before the gas, 3×3 k-points and 540 eV", "doubts": ["Some of these results are doubtful; see the notes after them."], "whole_molecule": {"held_by": "8 bonds between its C and the face's W, 4 bonds between its Mo and the face's W and 4 bonds between its O and the face's W", "shortest_distances_Å": {"its C to the face's W": 2.01, "its Mo to the face's W": 2.74, "its O to the face's W": 2.05}, "its_most_stretched_bond": "Mo–C, by 27%", "bader_charge_of_the_bound_molecule_e": -3.26, "binding_energy_eV": {"r²SCAN+rVV10": -5.52, "rev-vdW-DF2": -4.76, "optB88-vdW": -4.43, "spread": "1.09 eV (20%)"}, "vibrations": "calculated", "desorption": {"log10_prefactor_per_second_at_250_C": 19.9, "log10_rate_constant_per_second": {"r²SCAN+rVV10": [-46.4, -33.7, -25.1], "rev-vdW-DF2": [-37.3, -26.3, -18.9], "optB88-vdW": [-33.3, -23.1, -16.2], "spread": [13.1, 10.6, 8.9]}}}, "fastest_reaction_by_r²SCAN+rVV10_at_250_C": {"equation": "Mo(CO)₆ → Mo(CO)₅* + CO*", "doubts": ["Some of these results are doubtful; see the notes after them."], "sort": "scission of its Mo–CO bond", "lengths_at_its_top_Å": {"Mo–C, parting": 2.58}, "bader_charge_of_the_gas's_atoms_at_its_end_e": -3.26, "reaction_energy_eV": {"r²SCAN+rVV10": -6.22, "rev-vdW-DF2": -5.41, "optB88-vdW": -5.06, "spread": "1.16 eV (19%)"}, "vibrations": "calculated and estimated", "notes_on_the_results": {"doubts": ["A constrained structure stands in for its transition state, so its rate is rough.", "Its reaction energy is that of a lower form of the product, to which no way was calculated."]}}, "notes_on_the_results": {"doubts": ["The bound molecule has a bond far longer than in the gas (Mo–C, by 27%), so it's only loosely called whole."]}}, "Si₃N₄": {"whole_molecule": {"held_by": "1 hydrogen bond between its O and the face's H", "shortest_distances_Å": {"its O to the face's H": 2.25}, "bader_charge_of_the_bound_molecule_e": -0.04, "binding_energy_eV": {"r²SCAN+rVV10": -0.55, "rev-vdW-DF2": -0.41, "optB88-vdW": -0.62, "HSE06-D3(BJ)": -0.67, "ωB97M-V": -0.6, "spread": "0.26 eV (47%)"}, "vibrations": "calculated", "desorption": {"log10_prefactor_per_second_at_250_C": 16.8, "log10_rate_constant_per_second": {"r²SCAN+rVV10": [11.6, 12.6, "at once"], "rev-vdW-DF2": ["at once", "at once", "at once"], "optB88-vdW": [10.7, 11.9, 12.7], "HSE06-D3(BJ)": [10.1, 11.4, 12.3], "ωB97M-V": [10.9, 12.1, 12.8]}}}, "fastest_reaction_by_r²SCAN+rVV10_at_250_C": {"equation": "Mo(CO)₆ → Mo(CO)₅* + CO", "sort": "loss of its CO to the gas", "lengths_at_its_top_Å": {"Mo–C, parting": 2.66, "Mo–N, forming": 2.89}, "reaction_energy_with_the_by_product_in_the_gas_eV": {"r²SCAN+rVV10": -0.04, "rev-vdW-DF2": 0.04, "optB88-vdW": -0.15, "HSE06-D3(BJ)": -0.2, "ωB97M-V": -0.19, "spread": "0.24 eV"}, "desorption_barrier_of_the_by_product_eV": {"r²SCAN+rVV10": 0.32, "rev-vdW-DF2": 0.29, "optB88-vdW": 0.37, "HSE06-D3(BJ)": 0.35, "ωB97M-V": 0.32, "spread": "0.08 eV (25%)"}, "vibrations": "calculated", "log10_prefactor_per_second_at_250_C": 12.6}, "other_reactions": [{"equation": "Mo(CO)₆ → MoC₆O₆(NH₂)*, with what it took from the face in brackets", "doubts": ["Some of these results are doubtful; see the notes after them."], "r²SCAN+rVV10": {"reaction_energy_eV": -0.6}, "notes_on_the_results": {"doubts": ["Its reaction energy is that of a lower form of the product, to which no way was calculated."]}}]}}, "inhibitor_on_the_clean_surfaces": {"W(110)": {"cell": "1.13 nm², 64 atoms before the gas, 3×3 k-points and 510 eV", "whole_molecule": {"held_by": "6 bonds between its C and the face's W and 1 bond between its N and the face's W", "shortest_distances_Å": {"its C to the face's W": 2.19, "its N to the face's W": 2.21}, "its_most_stretched_bond": "C–C, by 9%", "bader_charge_of_the_bound_molecule_e": -1.1, "binding_energy_eV": {"r²SCAN+rVV10": -2.74, "rev-vdW-DF2": -2.37, "optB88-vdW": -2.19, "spread": "0.55 eV (20%)"}, "vibrations": "calculated", "desorption": {"log10_prefactor_per_second_at_250_C": 18.7, "log10_rate_constant_per_second": {"r²SCAN+rVV10": [-13.8, -7.6, -3.4], "rev-vdW-DF2": [-9.3, -4.0, -0.3], "optB88-vdW": [-7.2, -2.2, 1.1], "spread": [6.6, 5.4, 4.5]}}}, "fastest_reaction_by_r²SCAN+rVV10_at_250_C": {"equation": "pyrrole → C₄H₄N* + H*, by C–H scission", "doubts": ["Some of these results are doubtful; see the notes after them."], "sort": "scission of one of its C–H bonds", "lengths_at_its_top_Å": {"C–H, parting": 1.55}, "bader_charge_of_the_gas's_atoms_at_its_end_e": -1.67, "vibrations": "calculated", "log10_prefactor_per_second_at_250_C": 13.7, "notes_on_the_results": {"doubts": ["By r²SCAN+rVV10 at 250 °C its H could return within a second, so its rate holds only if that H is carried off."]}}, "other_reactions": [{"equation": "pyrrole → NC₄H₄* + H*, by N–H scission"}]}, "Si₃N₄": {"whole_molecule": {"held_by": "1 hydrogen bond between its H and the face's N", "shortest_distances_Å": {"its H to the face's N": 2.07}, "bader_charge_of_the_bound_molecule_e": -0.03, "binding_energy_eV": {"r²SCAN+rVV10": -0.79, "rev-vdW-DF2": -0.72, "optB88-vdW": -0.82, "HSE06-D3(BJ)": -0.86, "ωB97M-V": -0.8, "spread": "0.14 eV (18%)"}, "vibrations": "calculated", "desorption": {"log10_prefactor_per_second_at_250_C": 16.2, "log10_rate_constant_per_second": {"r²SCAN+rVV10": [8.0, 9.6, 10.6], "rev-vdW-DF2": [8.8, 10.3, 11.2], "optB88-vdW": [7.7, 9.3, 10.4], "HSE06-D3(BJ)": [7.2, 8.9, 10.1], "ωB97M-V": [7.9, 9.5, 10.5], "spread": [1.6, 1.4, 1.1]}}}, "fastest_reaction_by_r²SCAN+rVV10_at_250_C": {"equation": "pyrrole → NC₄H₄* + H*, by N–H scission, opening one of the face's Si–N bonds", "doubts": ["Its top is the highest structure on the lowest way through all that DFT's search calculated, and may be no true saddle.", "Where a top has no imaginary vibration, its softest one is taken as the reaction's.", "Some of these results are doubtful; see the notes after them."], "sort": "scission of its N–H bond", "lengths_at_its_top_Å": {"N–H, parting": 2.75, "N–Si, parting": 1.87, "H–N, forming": 1.02, "N–Si, forming": 2.72}, "bader_charge_of_the_gas's_atoms_at_its_end_e": -0.45, "vibrations": "calculated", "notes_on_the_results": {"doubts": ["An approximate top stands in for its transition state, so its rate is rough. By r²SCAN+rVV10 at 250 °C its product mostly falls back, so its rate rests on the assumed further step, and would be higher if that is quicker.", "Its top has no imaginary vibration among the atoms that were moved, so it's very flat, or needs more of the face to move."]}}, "other_reactions": [{"equation": "NH₂* + pyrrole → NC₄H₄* + NH₃", "r²SCAN+rVV10": {"reaction_energy_with_the_by_product_in_the_gas_eV": -0.33}}]}}, "inhibitor_layers": {"W(110)": {"form": "a layer of C₄H₄N from pyrrole, held by C–W and N–W bonds (pyrrole → C₄H₄N* + ½ H₂)", "molecules_in_the_cell": 7, "molecules_per_nm2": 4.7, "height_Å": 4.0, "bonds_to_the_face": {"C–W": {"for_each_molecule": 5.0, "mean_Å": 2.38}, "N–W": {"for_each_molecule": 0.6, "mean_Å": 2.09}}, "share_of_the_face_hidden_from_above": 0.97, "widest_opening_from_above_Å": 0.9, "widest_opening_with_one_missing_Å": 3.0, "energy_of_adding_the_first_eV": {"r²SCAN+rVV10": -2.07, "rev-vdW-DF2": -1.82, "optB88-vdW": -1.7, "spread": "0.37 eV (18%)"}, "loss_by_H₂": {"equation": "C₄H₄N* + H₂ → pyrrole + H*", "doubts": ["Some of these results are doubtful; see the notes after them."], "reaction_energy_with_the_by_product_in_the_gas_eV": {"r²SCAN+rVV10": 0.14, "rev-vdW-DF2": 0.09, "optB88-vdW": 0.12, "spread": "0.05 eV (36%)"}, "vibrations": "calculated", "log10_rate_per_molecule_per_second": {"r²SCAN+rVV10": [-5.9, -3.9, -2.5], "rev-vdW-DF2": [-6.9, -4.7, -3.3], "optB88-vdW": [-8.4, -6.0, -4.3], "spread": [2.5, 2.1, 1.8]}, "notes_on_the_results": {"doubts": ["Its saddle is very loose, or another motion's.", "The layer is crowded, in that its weakest molecule gains 1.8 eV less than a lone one in r²SCAN+rVV10. Any one molecule's loss can relieve that, so a fast loss may only thin the layer."]}}, "notes_on_the_results": {"doubts": ["At 200 °C, with the inhibitor at 100 Pa and what it gives off at 0.1 Pa, this layer's free energy is about 0.3 eV a cell above that of a layer of 6 molecules, by r²SCAN+rVV10 and a lone molecule's thermal terms. So it would fill only with more of the inhibitor, or less of that gas."]}}, "Si₃N₄": {"form": "a layer of C₄H₄N and H from pyrrole, held by N–Si bonds, in which each molecule has opened one of the face's own bonds (pyrrole → C₄H₄N* + H*)", "doubts": ["Some of these results are doubtful; see the notes after them."], "molecules_in_the_cell": 2, "molecules_per_nm2": 1.7, "height_Å": 3.8, "bonds_to_the_face": {"N–Si": {"for_each_molecule": 1.0, "mean_Å": 1.76}}, "share_of_the_face_hidden_from_above": 0.4, "widest_opening_from_above_Å": 6.9, "widest_opening_with_one_missing_Å": 8.5, "face's_protons_left_in_the_cell": {"N–H": 17}, "energy_of_adding_the_first_eV": {"r²SCAN+rVV10": -2.04, "rev-vdW-DF2": -1.89, "optB88-vdW": -2.06, "HSE06-D3(BJ)": -1.98, "ωB97M-V": -2.02, "spread": "0.17 eV (8%)"}, "notes_on_the_results": {"doubts": ["By r²SCAN+rVV10 this form wouldn't be taken up in 100 s at 100 Pa and then stay for a second, between 100 and 300 °C, so the layer may not form.", "The layer that we call full hides 40% of the face, not counting the face's own groups, and has an opening 6.9 Å wide. One more molecule can be added, and only our criterion on its energy stops the layer there.", "Its first molecule's energy is -2.04 eV in r²SCAN+rVV10, where the separate calculation of its reactions on the clean face gave -0.69, at another site or in another pose or cell."]}}}, "precursor_on_a_full_layer": {"W(110)": {"cell": "1.48 nm², with 147 atoms in the slab and its layer, 2×2 k-points and a cutoff of 540 eV", "not_searched": ["The products of an attack at a lone pair of the inhibitor's N didn't keep their bonds as DFT relaxed them."], "whole_molecule": {"held_by": "no bond or hydrogen bond, going by distances", "shortest_distances_Å": {"its O to an inhibitor's H": 2.44}, "height_of_its_Mo_above_the_undisturbed_layer's_highest_heavy_atom_Å": 1.8, "bader_charge_of_the_bound_molecule_e": -0.05, "binding_energy_eV": {"r²SCAN+rVV10": -0.68, "rev-vdW-DF2": -0.55, "optB88-vdW": -0.8, "spread": "0.25 eV (37%)"}, "vibrations": "estimated", "desorption": {"log10_prefactor_per_second_at_250_C": 16.4, "log10_rate_constant_per_second": {"r²SCAN+rVV10": [9.6, 10.9, 11.8], "rev-vdW-DF2": [11.2, 12.2, 12.9], "optB88-vdW": [8.2, 9.8, 10.9], "spread": [3.0, 2.4, 2.0]}}}, "fastest_reaction_by_r²SCAN+rVV10_at_250_C": {"equation": "Mo(CO)₆ → Mo(CO)₅* + CO*", "doubts": ["Some of these results are doubtful; see the notes after them."], "sort": "scission of its Mo–CO bond", "lengths_at_its_top_Å": {"Mo–C, parting": 2.49}, "reaction_energy_eV": {"r²SCAN+rVV10": -0.75, "rev-vdW-DF2": -0.47, "optB88-vdW": -0.64, "spread": "0.28 eV (37%)"}, "vibrations": "estimated", "log10_prefactor_per_second_at_250_C": 10.0, "notes_on_the_results": {"doubts": ["Its saddle wasn't followed down to the reactants and the products.", "The search moved inhibitors by up to 3.4 Å across the face, and the energies include that. No barrier to those moves was calculated, so the layer may block more than this shows."]}}}, "Si₃N₄": "It wasn't calculated, since this layer isn't shown to stay at any of these temperatures, by any of the methods."}, "precursor_on_a_layer_with_one_molecule_missing": {"W(110)": {"cell": "1.48 nm², with 138 atoms in the slab and its layer, 2×2 k-points and a cutoff of 540 eV", "whole_molecule": {"held_by": "bonding of its O to the face's W", "shortest_distances_Å": {"its O to the face's W": 2.19}, "height_of_its_Mo_above_the_undisturbed_layer's_highest_heavy_atom_Å": 0.8, "bader_charge_of_the_bound_molecule_e": -0.29, "binding_energy_eV": {"r²SCAN+rVV10": -0.93, "rev-vdW-DF2": -0.74, "optB88-vdW": -1.0, "spread": "0.26 eV (28%)"}, "vibrations": "estimated", "desorption": {"log10_prefactor_per_second_at_250_C": 17.2, "log10_rate_constant_per_second": {"r²SCAN+rVV10": [6.4, 8.5, 9.9], "rev-vdW-DF2": [8.7, 10.4, 11.5], "optB88-vdW": [5.7, 7.9, 9.4], "spread": [3.0, 2.5, 2.1]}}}}, "Si₃N₄": "It wasn't calculated, since this layer isn't shown to stay at any of these temperatures, by any of the methods."}, "comparison": {"about": "These are calculated steps on ideal slabs, and no forecast of whether or where a film grows, even where the methods agree. A rule that we built on such steps called 22 of 50 published cases of selective deposition rightly (44%), where always saying “no selectivity” gets 25. What follows comes from the same states as the rates above. The precursor's uptake is how often an empty site gains it for at least a second. Where the bound molecule stays that long, every collision is assumed to count, less any that a calculated saddle before that state turns back. Otherwise it's the collisions times the chance of its likeliest reaction that leaves its central atom there. It has a range where a product can fall back or carry that atom off, or where the whole molecule, if it ignored its neighbours, would fill most sites but leaves within a second, as the further step that uses that state up takes a second or no time. Where r²SCAN+rVV10 has a by-product leave within that second, its calculated exit is the further step, and gives no range. By our own criterion the inhibitor stays where a lone molecule takes the layer's form within 100 s at 100 Pa, and then can't return to the gas within a second. A form that loses an H to a metal, or an acidic one to a bare metallic nitride's N or a metal's adsorbed O (whose hop to the metal is assumed), stays instead unless it's over 0.2 eV uphill in free energy, with that H adsorbed or gone as H₂ at 0.1 Pa, and always where we lack the H's energy. The layer is then taken to be complete, unless heat removes one of its molecules, or takes one over the top of a scission on a metal (other than a β hydrogen's), within a second, which may only thin it, and the precursor then has no rate. Nor has it where a form that wouldn't last crosses such a top, or loses one of two fragments other than H, sooner than it returns to the gas. Otherwise, where no form stays the surface is taken to be clean, though a few molecules may still break there, and where only another form does, whose layer wasn't calculated, the precursor has no rate. A layer is full by our own cut-off on what a further molecule gains, and a missing molecule's site is as it was before the inhibitor came. Further bonds, cross-links and reactions of a molecule's leftover ligands are left out, and only a few sorts of loss were searched. A form that has given off a by-product is assumed not to return, though on a hydroxylated oxide it might, by taking a neighbouring OH's proton.", "the_inhibitor's_fate": {"W(110)": {"note": "These leave out its decomposition, which has no calculated rate.", "r²SCAN+rVV10": ["stays but may not fill its layer", "stays but may not fill its layer", "stays but may not fill its layer"], "rev-vdW-DF2": ["stays but may not fill its layer", "stays but may not fill its layer", "stays but may not fill its layer"], "optB88-vdW": ["stays unless it decomposes", "stays but may not fill its layer", "stays but may not fill its layer"]}, "Si₃N₄": {"r²SCAN+rVV10": ["doesn't stay by the paths that were found", "doesn't stay by the paths that were found", "doesn't stay by the paths that were found"], "rev-vdW-DF2": ["doesn't stay by the paths that were found", "doesn't stay by the paths that were found", "doesn't stay by the paths that were found"], "optB88-vdW": ["doesn't stay by the paths that were found", "doesn't stay by the paths that were found", "doesn't stay by the paths that were found"], "HSE06-D3(BJ)": ["doesn't stay by the paths that were found", "doesn't stay by the paths that were found", "doesn't stay by the paths that were found"], "ωB97M-V": ["doesn't stay by the paths that were found", "doesn't stay by the paths that were found", "doesn't stay by the paths that were found"]}}, "log10_of_the_precursor's_uptake_on_W(110)_over_that_on_Si₃N₄": {"without the inhibitor": {"r²SCAN+rVV10": [11.8, 10.3, 9.3], "rev-vdW-DF2": [13.2, 11.5, 10.3], "optB88-vdW": [10.4, 9.2, 8.4], "spread": [2.8, 2.3, 1.9]}}, "at_250_C": {"the inhibitor": "By r²SCAN+rVV10, on W(110) the inhibitor stays but may not fill its layer, and on Si₃N₄ it doesn't stay by the paths that were found. On W(110) the full layer's free energy is about 0.4 eV a cell above that of 4 of its 7 molecules, with its by-product at 0.1 Pa, so it may not fill. On W(110) no rate is given for the layer's loss by heat. On Si₃N₄ the inhibitor's own barrier is rough, as its top is no saddle.", "without the inhibitor": "By r²SCAN+rVV10, on W(110) the precursor binds by 5.5 eV and stays, and is assumed to be taken up at every collision, which is an upper limit, as any barrier on its way in is left out. On W(110) its bound state already has a bond far longer than in the gas, and so is partly reacted. On Si₃N₄ the precursor is taken up by reacting (Mo(CO)₆ → Mo(CO)₅* + CO), at about 10^-6 s⁻¹. Its calculated uptake is at least tenfold faster on W(110) by all 3 methods."}}, "run_times": {"about": "Measured hours of all the calculations that this pair draws on, most of which other records share. A card is a GPU.", "programs": ["dft", "dft", "PET-MAD-S 1.6.0", "simple-dftd3 1.7"], "r²SCAN+rVV10": {"core_hours": 1263.63}, "rev-vdW-DF2": {"core_hours": 124.67}, "optB88-vdW": {"core_hours": 177.74}, "HSE06-D3(BJ)": {"core_hours": 1.83, "card_hours": 0.1}, "ωB97M-V": {"core_hours": 4.32, "card_hours": 0.19}, "searches, and other runs": {"core_hours": 447.73, "card_hours": 0.23}}}